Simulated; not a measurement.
{"formula": "Ba2AgAuZn", "space_group": "P2_1/m", "property": "plasma frequency and Fermi velocity", "method": {"name": "r²SCAN", "program": "The DFT code and BoltzTraP2 26.3.1", "known_error": "In our tests on 28 metals, its plasma frequencies missed the measured ones by 13% in the median and were mostly too high, most of all in the magnets Fe and FeSn, at 1.7 and 2.6 times the measured."}, "notes": ["BoltzTraP2 interpolated the bands from 3802 irreducible k-points. The sums over the Fermi surface are at 300 K, without spin–orbit coupling. The plasma frequency is Drude's, unscreened. All electrons are taken to have one mean free path λ, which isn't calculated. Correlations that make electrons heavier are left out."], "structure": {"cell": {"a": 8.258, "b": 4.792, "c": 8.716, "beta": 112.7}, "sites": [["Ba", "2e", 0.0741, 0.25, 0.2141], ["Ba", "2e", 0.6274, 0.25, 0.3228], ["Ag", "2e", 0.6498, 0.25, 0.9228], ["Au", "2e", 0.0724, 0.25, 0.6068], ["Zn", "2e", 0.2962, 0.25, 0.9292]], "relaxed_in": "r²SCAN", "starting_structure": "a calculated one from the Alexandria database"}, "values": {"plasma_frequency_eV": 2.43, "rms_fermi_velocity_1e5_m_per_s": 3.56, "resistivity_times_mean_free_path_1e-16_ohm_m2": 32.2, "lowest_plasma_frequency_eV": 1.87, "highest_plasma_frequency_eV": 2.99, "resistivity_times_mean_free_path_along_best_axis_1e-16_ohm_m2": 23.3, "resistivity_times_mean_free_path_along_worst_axis_1e-16_ohm_m2": 49.7}, "ground_state": {"method": "r²SCAN", "program": "dft", "energy_above_hull_meV_per_atom": 42, "magnetic_order": "none"}, "notes_on_the_results": {"notes": ["The plasma frequency is 2.99 eV along b, 2.30 at 7° from c and 1.87 at 7° from the normal to the bc plane, with a root mean square of 2.43. On their own k-mesh, these sums have 0.57 states per eV and atom at the Fermi level.", "The resistivity times λ is 23.3 × 10⁻¹⁶ Ω m² along b, 33.3 at 10° from c and 49.7 at 10° from the normal to the bc plane, with a harmonic mean of 32.2."]}, "run_times": {"this_property": ["r²SCAN single point with band energies, 13 runs (10 atoms, 144 k-points): from 17 s (bands at 180 k-points) to 53 s (bands at 951 k-points) on 16 vCPUs, summing to 6.8 min.", "BoltzTraP2, band interpolation and Boltzmann transport, 4 runs (10 atoms, 7 bands): from 2 s (72 irreducible k-points) to 9 s (1,336 irreducible k-points) on 4 vCPUs (AMD EPYC), summing to 18 s.", "BoltzTraP2, band interpolation and Boltzmann transport (10 atoms, 7 bands, 3,802 irreducible k-points): 56 s on 32 vCPUs (AMD EPYC).", "Together these used 2.3 vCPU-hours."]}}